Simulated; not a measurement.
{"guest": "As", "face": "Al₃Ta(110)", "about": "As in place of Ta, from the face inwards. That bears on whether it gathers at the face of a growing film of Al3Ta, or is buried in it. The face was cut from the crystal with a = 3.85, c = 8.55 Å, with Al outermost.", "method": "Plane-wave PAW DFT in VASP 6.6.1, with its usual datasets at 450 eV. rev-vdW-DF2 made the structures, from the proposals of the learned potential PET-MAD. RPBE, BEEF-vdW and r²SCAN+rVV10 are single points on those, with all lengths scaled to each one's own lattice. The face is an ideal one, in a small cell with no other defect, and energies are electronic unless they say otherwise. The slab is Al42Ta12, 10.8 Å thick with its lowest 18 atoms held, in a cell of 0.70 nm² by 24.4 Å. Its k-mesh is 3×3 for structures and 4×4 shifted for energies, which are extrapolated from a Gaussian smearing of 0.2 eV, and have a dipole correction. The slab's runs have no spin, and each state was tested for a magnet from one start in rev-vdW-DF2. Against rev-vdW-DF2's, lengths are +0.9% in RPBE, +0.2% in BEEF-vdW, -0.5% in r²SCAN+rVV10. The guest is counted from AsH3 less 3/2 H2, in the gas, and the atom that it replaces from solid Ta, which needn't be in equilibrium with this compound.", "search": "One Ta atom was replaced in each of 2 of its planes. At each site, PET-MAD relaxed 32 starts up to 1.5 Å off the site, and DFT the lowest one or two that stayed within 2.4 Å of it and left the other atoms on theirs. Any structure in which whole planes of the film had slid was set aside, even if lower, since these values are for the unfaulted film. The guest may be lower between the atoms, on top of the face, or where a neighbour has filled the site, none of which is sought here, and nor is any barrier.", "known_errors": ["Our check against measurements, mostly quoted ones, had only lone atoms in pure metals, with no halogen and only two on a lattice site. It added the interstitials' zero-point energies. For the deepest H's energy against the enthalpy of solution in the bulk, in 14 cases (H), rev-vdW-DF2 was off by a mean 0.11 eV (24% of their mean size), and by 21% in the changes between them, which met our mark. The first figure is 42% in RPBE, 52% in BEEF-vdW and 23% in r²SCAN+rVV10. For the face's state against the deepest, beside the enthalpy of segregation, in 15 cases (C, S, Si and H), rev-vdW-DF2 was off by a mean 0.29 eV (23% of their mean size), and by 56% in the changes between them, which missed our mark. The first figure is 25% in RPBE, 25% in BEEF-vdW and 30% in r²SCAN+rVV10. Those on a lattice site were off by 0.70 eV (50%) and 0.75 eV (79%), against measurements that we had marked beforehand as weak.", "In random samples, the differences between a case's states and tops moved by a mean 0.01 eV (1% of their mean size) and at most 0.10 eV, in 174 cases, with two more k-points each way in rev-vdW-DF2. Lone atoms' formation energies then moved by a mean 0.01 eV (1% of their mean size) and at most 0.14 eV, in 171 cases. The Bader charges' grid wasn't tested.", "Our DFT code, a second code with its own datasets, differed on the energies between states and tops by a mean 0.02 eV (1% of their mean size) and at most 0.14 eV, in 122 cases, and in r²SCAN+rVV10 by a mean 0.02 eV (1% of their mean size) and at most 0.15 eV, in 122 cases. It didn't repeat the formation energies.", "On lattice sites, a larger slab moved those differences in rev-vdW-DF2 by a mean 0.11 eV (13% of their mean size) and at most 0.53 eV, in 18 cases, and the formation energies by a mean 0.09 eV (5% of their mean size) and at most 0.59 eV, in 20 cases.", "Between the atoms, a larger slab moved those differences in rev-vdW-DF2 by a mean 0.08 eV (4% of their mean size) and at most 0.37 eV, in 9 cases, and the formation energies by a mean 0.05 eV (4% of their mean size) and at most 0.20 eV, in 9 cases.", "With three times the starts, on the same potential, 1 of 119 states and 1 of 15 tops were new or over 0.05 eV lower."], "sites": [{"site_under_the_outermost_atoms_Å": 1.3, "the_guest_lies": "beside or over the vacancy, rather than in it", "formation_energy_eV": {"rev-vdW-DF2": 0.73, "RPBE": 1.25, "BEEF-vdW": 1.04, "r²SCAN+rVV10": 1.39, "range": "0.66 eV, 60% of their mean size", "signs": "agree"}, "energy_over_that_at_4.0_Å_eV": {"rev-vdW-DF2": -0.54, "RPBE": -0.57, "BEEF-vdW": -0.6, "r²SCAN+rVV10": -0.61, "range": "0.07 eV, 12% of their mean size", "signs": "agree"}, "in_rev-vdW-DF2": {"move_off_the_site_Å": 1.64, "height_over_the_clean_face's_outermost_atoms_Å": 0.33, "nearest_neighbours_Å": {"Al": [2.59, 2.59, 2.66, 2.86, 2.87]}, "bader_charge_e": -1.31, "largest_move_of_a_film_atom_Å": 0.31, "it_and_its_neighbours_Å": "As 0.00 0.00 0.33; Al 2.37 1.02 0.18; Al -2.38 1.02 0.19; Al -0.01 2.22 -1.14; Al 2.25 -1.75 0.09; Al -2.26 -1.75 0.09"}}, {"site_under_the_outermost_atoms_Å": 4.0, "the_guest_lies": "beside or over the vacancy, rather than in it", "formation_energy_eV": {"rev-vdW-DF2": 1.27, "RPBE": 1.82, "BEEF-vdW": 1.64, "r²SCAN+rVV10": 2.0, "range": "0.73 eV, 43% of their mean size", "signs": "agree"}, "in_rev-vdW-DF2": {"move_off_the_site_Å": 1.26, "height_over_the_clean_face's_outermost_atoms_Å": -2.72, "nearest_neighbours_Å": {"Al": [2.58, 2.65, 2.65, 2.65, 2.65, 2.95, 2.95], "Ta": [3.01, 3.01]}, "bader_charge_e": -1.48, "largest_move_of_a_film_atom_Å": 0.92, "it_and_its_neighbours_Å": "As 0.00 0.00 -2.72; Al 0.00 0.00 -0.14; Al 2.23 -1.42 -2.56; Al -2.23 -1.42 -2.56; Al 2.23 1.42 -2.56; Al -2.23 1.42 -2.56; Al 0.00 -2.68 -3.95; Al 0.00 2.68 -3.95; Ta 0.00 -2.62 -1.23; Ta 0.00 2.62 -1.23"}}], "run_times": ["rev-vdW-DF2 single points on a crystal at several volumes in VASP, 2 runs (1 to 4 atoms): 398 to 444 s each on 16 vCPUs (AMD EPYC).", "RPBE single points on a crystal at several volumes in VASP, 2 runs (1 to 4 atoms): 25 to 73 s each on 16 vCPUs (AMD EPYC).", "BEEF-vdW single points on a crystal at several volumes in VASP, 2 runs (1 to 4 atoms): 386 to 571 s each on 16 vCPUs (AMD EPYC).", "r²SCAN+rVV10 single points on a crystal at several volumes in VASP, 2 runs (1 to 4 atoms): 97 to 232 s each on 16 vCPUs (AMD EPYC).", "a search with the learned potential PET-MAD, 3 runs (54 atoms): 43 to 68 s each on 16 vCPUs (AMD EPYC, Intel Xeon).", "rev-vdW-DF2 relaxation of a slab in VASP, with the learned potential PET-MAD choosing the steps, 5 runs (54 atoms): 318 to 853 s each on 16 vCPUs (AMD EPYC, Intel Xeon).", "rev-vdW-DF2 single point on a slab in VASP, with Bader's charges by critic2, 3 runs (54 atoms): 343 to 369 s each on 16 vCPUs (AMD EPYC, Intel Xeon).", "RPBE, BEEF-vdW and r²SCAN+rVV10 single points on a slab in VASP, 3 runs (54 atoms): 1,260 to 1,860 s each on 16 vCPUs (AMD EPYC, Intel Xeon).", "rev-vdW-DF2 test for spin in VASP, 3 runs (54 atoms): 720 to 876 s each on 16 vCPUs (AMD EPYC).", "rev-vdW-DF2 relaxation of a molecule, and its single points in four functionals, in VASP, 2 runs (2 to 4 atoms): 132 to 254 s each on 16 vCPUs (AMD EPYC)."]}